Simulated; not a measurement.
{"formula": "Pr2O3", "space_group": "P-3m1", "property": "an error bar on a formation energy", "method": {"name": "BEEF-vdW's ensemble, starting from the crystal as relaxed in r²SCAN", "program": "VASP 6.6.1", "settings": {"compare": "elements"}, "run_in": "BEEF-vdW", "as_run": ["Energies in BEEF-vdW, by VASP. Each spread is one standard deviation over its ensemble of functionals, with the structures and densities held.", "The crystal was relaxed again in BEEF-vdW, and its volume grew by 2.3%."], "by_quantity": ["formation energy: BEEF-vdW, with its ensemble's spread"], "in_general": "The crystal, its elements and competing phases are relaxed in BEEF-vdW, a trained functional with an ensemble of variants (Wellendorff et al., 2012). Of our 124 nonmagnetic compounds, 65% had a measured enthalpy within one spread. BEEF-vdW's formation enthalpies were 0.18 eV per atom too shallow for insulators, 0.12 for carbides, nitrides and borides, and about right for intermetallics. The spread misses errors that all variants share, as in NiO. VASP gives the energies, their parts, forces and stresses, and ASE makes the ensemble's members from the parts. Our own scripts step the structures to their minima, take differences between phases, and work out the members' spread and shares.", "caveats": ["A structure of 1926 has it in P321. This is the accepted one, in P-3m1.", "Our PAW files hold the 4f electrons of Pr in the core, as those of a trivalent ion, so its 4f moments and levels are left out unless a method treats that shell by name."]}, "notes": ["Energies in BEEF-vdW, by VASP. Each spread is one standard deviation over its ensemble of functionals, with the structures and densities held.", "It wasn't set against any competing phase."], "values": {"formation_energy_in_BEEF-vdW_in_eV_per_atom": -3.322, "spread_of_the_formation_energy_over_BEEF-vdW's_ensemble_in_eV_per_atom": 0.304}, "structure": {"cell": {"a": 3.895, "c": 6.087}, "sites": [["Pr", "2d", "1/3", "2/3", 0.2475], ["O", "1a", 0, 0, 0], ["O", "2d", "1/3", "2/3", 0.6453]], "relaxed_in": "r²SCAN", "starting_structure": "a calculated one from the Materials Project"}, "notes_on_the_results": {"notes": ["The crystal was relaxed again in BEEF-vdW, and its volume grew by 2.3%.", "Formation energy: −3.322 eV per atom, with a spread of 0.304, from double hcp Pr (space group P6_3/mmc) and O₂ molecules."], "on_the_method": {"uncertainty_of_the_calculation": {"formation energy": "0.3 eV per atom"}}}, "run_times": {"this_calculation": ["VASP, BEEF-vdW single point, 2 runs (5 atoms): 14 s (75 k-points, light settings) and 20 s (288 k-points) on 16 vCPUs (Intel Xeon).", "The learned potential PET-OMat, finite-difference Hessian to precondition DFT's relaxation (5 atoms): 8 s on 4 vCPUs (AMD EPYC).", "VASP, BEEF-vdW relaxation (5 atoms, 75 k-points, 3 steps): 35 s on 16 vCPUs (Intel Xeon).", "VASP, BEEF-vdW single point with its error ensemble, 3 runs: from 23 s (5 atoms, 288 k-points) to 4.4 min (2 atoms, 1 k-point, spin-polarised) on 16 vCPUs, summing to 5.5 min.", "Together these used 1.8 vCPU-hours."]}}